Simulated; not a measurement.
{"formula": "Rb2InSnBr5", "space_group": "Cmc2_1", "property": "Bader charges", "method": {"name": "r²SCAN+rVV10, with Bader's analysis of the density", "program": "our DFT code", "known_error": "In our tests on over 100 crystals, our DFT code's and VASP's mean charges of an element differed by 0.01 e in the median, and by about 0.3 e at most, in perchlorates, where our DFT code's match a calculation with all the electrons."}, "notes": ["Sites are numbered by element in the order of the structure's list, and are given only where an element's atoms differ by 0.05 e or more.", "A Bader charge is not an oxidation state: in a salt it's usually smaller, and in an alloy it also counts how the atoms share the space.", "Our own script averages the atoms' charges, and gives any maximum of the density on a bond between two like atoms of a non-metal or metalloid to those atoms.", "The values leave out spin–orbit coupling.", "The remaining notes are on the crystal's structure and ground state.", "The gap of a halide in r²SCAN+rVV10 is typically 25 to 35% too narrow, by our tests."], "caution": "The crystal's structure or ground state is in some doubt; see the notes after the results.", "structure": {"cell": {"a": 4.442, "b": 22.558, "c": 12.775}, "sites": [["Rb", "4a", 0, 0.1187, 0], ["Rb", "4a", 0, 0.1217, 0.4267], ["In", "4a", 0, 0.4993, 0.2113], ["Sn", "4a", 0, 0.222, 0.7145], ["Br", "4a", 0, 0.09, 0.7125], ["Br", "4a", 0, 0.2856, 1.0592], ["Br", "4a", 0, 0.2872, 0.3701], ["Br", "4a", 0, 0.3511, 0.714], ["Br", "4a", 0, 0.4993, 0.9513]], "relaxed_in": "r²SCAN+rVV10", "starting_structure": "a calculated one from the Alexandria database"}, "values": {"mean_charges_e": {"Rb": 0.85, "In": 0.68, "Sn": 1.18, "Br": -0.71}, "charges_of_unlike_sites_e": {"Br1": -0.68, "Br2": -0.68, "Br3": -0.68, "Br4": -0.74, "Br5": -0.78}, "mean_basin_volumes_Å3": {"Rb": 29.5, "In": 34.0, "Sn": 23.4, "Br": 40.7}}, "ground_state": {"method": "r²SCAN+rVV10", "program": "our DFT code", "energy_above_hull_meV_per_atom": 70, "magnetic_order": "none"}, "notes_on_the_results": {"notes": ["The remaining notes are on the crystal's structure and ground state.", "The crystal's relaxation moved far from the starting structure."]}, "run_times": {"this_property": ["Our DFT code, r²SCAN+rVV10 single point with Bader charges (18 atoms, 81 k-points): 41 s on 16 vCPUs (Intel Xeon)."]}}